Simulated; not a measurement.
{"formula": "BaSnTeO6", "space_group": "P-31c", "property": "Seebeck coefficient against doping and temperature", "of": {"carriers": "holes"}, "method": {"name": "Boltzmann equation at a constant relaxation time, on HSE06's bands with spin–orbit coupling, as our own script fitted them to its levels and r²SCAN's", "program": "The DFT code and BoltzTraP2 26.3.1", "known_error": "In our only tests with gaps over 1 eV in r²SCAN, on three oxides and TiCoSb, whose gaps reach 2.2 eV, it fell short of all 14 measured coefficients, typically by a third. Our checks add no k-points between the lines that a note describes, so a value can occasionally be off by several times what they show, above all where many bands cross near an edge, as in a supercell."}, "notes": ["Each mass is that of one parabolic band with as many holes and the same conductivity or Seebeck coefficient.", "The values without an axis are for grains of all orientations side by side.", "While one sign of carrier conducts, the coefficient depends on how the relaxation time changes with energy, and not on its length. The second set of values has scattering in proportion to the density of states, which in doped crystals missed measurements by more, nearly always falling short, and sometimes had the wrong sign.", "The highest power factor is sought among the dopings of 10¹⁷ to 10²¹ per cm³ that give the coefficient the carriers' own sign, and leave the Fermi level within 0.5 eV of the gap.", "Doping only moves the Fermi level in the static crystal's bands, which is crude at 10²¹ per cm³. Phonon drag and polarons are left out, and whether the crystal can be so doped or so heated isn't calculated.", "The remaining notes are on the crystal's structure and ground state.", "The gap in r²SCAN is typically 20 to 30% too narrow, by our tests."], "caution": "Some of these results are doubtful; see the notes after them.", "values": {"net_doping_per_cm3": [1e+18, 1e+19, 1e+20, 1e+21], "seebeck_coefficient_microvolt_per_K": {"300 K": [794, 596, 398, 201], "600 K": [854, 656, 457, 259], "900 K": [879, 680, 482, 283]}, "seebeck_coefficient_with_scattering_by_density_of_states_microvolt_per_K": {"300 K": [764, 565, 367, 175], "600 K": [849, 650, 452, 257], "900 K": [884, 686, 488, 290]}, "seebeck_coefficient_by_axis_microvolt_per_K": {"a": {"300 K": [795, 596, 398, 203], "600 K": [863, 665, 467, 269], "900 K": [888, 689, 491, 292]}, "c": {"300 K": [null, null, null, null], "600 K": [null, null, null, null], "900 K": [null, null, null, null]}}, "conductivity_over_relaxation_time_1e18_per_ohm_m_s": {"300 K": [null, null, null, null], "600 K": [null, null, null, null], "900 K": [null, null, null, null]}, "conductivity_over_relaxation_time_by_axis_1e18_per_ohm_m_s": {"a": {"300 K": [0.0029, 0.029, 0.29, 2.6], "600 K": [0.0018, 0.018, 0.17, 1.7], "900 K": [0.0013, 0.013, 0.13, 1.3]}, "c": {"300 K": [null, null, null, null], "600 K": [null, null, null, null], "900 K": [null, null, null, null]}}, "fermi_level_below_the_valence_band_top_eV": {"300 K": [-0.19, -0.13, -0.07, -0.01], "600 K": [-0.44, -0.32, -0.2, -0.07], "900 K": [-0.69, -0.51, -0.33, -0.15]}, "conductivity_mass_in_electron_masses": {"300 K": [null, null, null, null], "600 K": [null, null, null, null], "900 K": [null, null, null, null]}, "seebeck_mass_in_electron_masses": {"300 K": [10, 10, 10, 9.7], "600 K": [8.2, 8.2, 8.1, 7.9], "900 K": [6.6, 6.6, 6.6, 6.4]}, "highest_power_factor_over_relaxation_time_1e10_W_per_m_K2_s": {"300 K": null, "600 K": null, "900 K": null}, "doping_at_that_power_factor_per_cm3": {"300 K": null, "600 K": null, "900 K": null}, "seebeck_coefficient_at_that_power_factor_microvolt_per_K": {"300 K": null, "600 K": null, "900 K": null}, "gap_of_these_bands_eV": 4.62}, "structure": {"cell": {"a": 5.353, "c": 11.553}, "sites": [["Ba", "2b", 0, 0, 0], ["Sn", "2c", "1/3", "2/3", 0.25], ["Te", "2d", "2/3", "1/3", 0.25], ["O", "12i", 0.0185, 0.3924, 0.6536]], "relaxed_in": "r²SCAN", "starting_structure": "a calculated one from the Alexandria database"}, "ground_state": {"method": "r²SCAN", "program": "dft", "energy_above_hull_meV_per_atom": 0, "magnetic_order": "none"}, "notes_on_the_results": {"notes": ["The holes are so heavy that they may hop rather than move in bands, which the calculation assumes.", "The bands are r²SCAN's, corrected by a fit to HSE06's own levels at 36 k-points. Near the edges the fit misses a point that is left out of it by about 4 meV, on average.", "The bands have a gap of 4.62 eV, against a gap of 3.55 eV in r²SCAN with spin–orbit coupling.", "Within 0.3 eV of their top, the valence bands have maxima at a point near k = (0.17, 0.17, 0.39) (2 valleys), at a point near k = (0.3, 0, 0.5) (6 valleys, 0.05 eV lower), at a point near k = (0.33, 0.33, 0.28) (2 valleys, 0.05 eV lower), at Γ (one valley, 0.06 eV lower) and further off at other points. Here k is in the reciprocal axes of the conventional cell. Valleys with a barrier of under 15 meV between them count as one. Where two bands cross, the interpolation can make the crossing look like a valley.", "The sums count the calculated bands' states within 1.2 eV of the band edges, with BoltzTraP2's limit on the Fermi function's argument (fd._FD_XMAX) set to 60. For the second set, our script finds the mean squared velocity at each energy in bins of 0.005 meV, on up to eight randomly shifted k-meshes.", "BoltzTraP2 interpolated the bands from 109 k-points that symmetry leaves distinct, and misses further points near the edges by about 3 meV. The crystal's lattice planes lie up to 11.6 Å apart, so each k-point near a band edge was put on a line of 16 across the zone, at right angles to those planes. As a check, the sums were repeated with lines of half as many, and with a Fourier series that is smoother from one line to the next, each time with other random shifts. That changes the given tables of Seebeck coefficients and conductivities by 5% or less, with a coefficient's size taken as at least 86 μV/K and at most 500. Any that it changes by over 5%, or doesn't give, is null, as is an axis's coefficient wherever its conductivity is. So is any mass or power factor that rests on one, or itself changes by over 10%, or whose best doping isn't settled."]}, "run_times": {"this_property": ["r²SCAN+SOC single point with band energies, 3 runs (18 atoms, 48 k-points): from 16 s (bands at 6 k-points) to 34 s (bands at 47 k-points) on 16 vCPUs (Intel Xeon), summing to 69 s.", "Gaussian-process model of a hybrid's correction to the bands, 3 runs: 1 s each on 4 vCPUs (Intel Xeon), summing to 3 s.", "HSE06+SOC single point with band energies, 3 runs (18 atoms, 18 k-points, light settings): from 84 s (bands at 12 k-points) to 2.8 min (bands at 9 k-points) on 32 vCPUs, summing to 6.3 min.", "r²SCAN+SOC single point with band energies (18 atoms, 48 k-points, bands at 80 k-points): 40 s on 16 vCPUs (Intel Xeon).", "BoltzTraP2, band interpolation and Boltzmann transport, 3 runs (18 atoms, 20 bands): from 24 s (57 irreducible k-points) to 31 s (109 irreducible k-points) on 4 vCPUs (Intel Xeon), summing to 83 s.", "BoltzTraP2, band interpolation and search for valleys (18 atoms, 20 bands, 35 irreducible k-points): 2 s on 4 vCPUs (Intel Xeon).", "Together these used 4.0 vCPU-hours."]}}